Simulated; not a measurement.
{"formula": "Ti5MoZn4", "space_group": "P4/mmm", "property": "electron–phonon coupling and superconductivity", "method": {"name": "An attempt at harmonic phonons and their coupling to the electrons by linear response in r²SCAN, without spin–orbit coupling, and then at the isotropic Eliashberg equations, with an assumed μ* of 0.13, the conventional value (arXiv:cond-mat/9604124), which we take at the phonons' root mean square energy", "program": "dft", "known_error": "In our tests on 39 superconductors it gave 0.3 to 5.5 times the measured transition temperature, and typically 1.3 times, on 20 its λ was typically 1.5 times the value inferred from experiment, and a few metals that hardly superconduct, or don't, got transitions of up to 12 K."}, "caution": "Some of these results are doubtful; see the notes after them.", "structure": {"cell": {"a": 3.185, "c": 15.328}, "sites": [["Ti", "1a", 0, 0, 0], ["Ti", "2g", 0, 0, 0.1994], ["Ti", "2g", 0, 0, 0.4042], ["Mo", "1d", 0.5, 0.5, 0.5], ["Zn", "2h", 0.5, 0.5, 0.0992], ["Zn", "2h", 0.5, 0.5, 0.3017]], "relaxed_in": "r²SCAN", "starting_structure": "a calculated one from the Alexandria database"}, "values": {"electron_phonon_coupling_lambda": null, "superconducting_temperature_K": null}, "ground_state": {"method": "r²SCAN", "program": "dft", "energy_above_hull_meV_per_atom": 19, "magnetic_order": "antiferromagnetic"}, "notes_on_the_results": {"notes": ["No value is given. The ground state has moments, which a run in PBEsol didn't keep, and this calculation is of the crystal without them.", "The run's numbers follow all the same. They may be far off.", "The DFT code relaxed the crystal again in r²SCAN, where its volume is 0.7% smaller. Linear response gave its harmonic phonons and their coupling to the electrons, on a mesh that stands for a supercell 13 Å wide. The electrons' smearing of 0.4 eV, with which the phonons were calculated, can hide a weak charge-density wave. For the sums over the Fermi surface, the phonons and their coupling were interpolated onto a much denser mesh.", "Coupling: λ = 0.34, with 0.53 states per eV per atom at r²SCAN's Fermi level. The phonons that couple have a logarithmic mean of 17.4 meV and a root mean square of 21.7 meV, so λ⟨ω²⟩ = 160 meV². That product goes inversely as the mass of the atoms that move, so it weighs light atoms most, and compares the strength of scattering only between crystals of like masses. The highest phonon is 37.4 meV.", "Phonons under 19.2 meV give half of λ. By wavevector, the 42% of the zone that couples most strongly gives half. The three lowest of the 30 branches give 21%. By the atoms that move, Ti gives 0.16, Mo gives 0.04 and Zn gives 0.14.", "Transition: the isotropic Eliashberg equations give none down to 0.1 K with an assumed repulsion of μ* = 0.13, and 0.25 K with 0.10. The anisotropic equations, which let the gap vary over the Fermi surface as it can in a clean crystal, and follow the density of states away from the Fermi level, give 0.49 K.", "The coupling makes the electrons 1 + λ = 1.34 times as heavy, and with that their heat capacity over the temperature is γ = 16.76 mJ/(mol K²) per formula unit. The bands alone give a plasma energy of E = 2.8 eV and a Fermi speed of v = 0.29 × 10⁶ m/s, in the mean over directions. With no isotropic transition, no gap, penetration depth or coherence length is given.", "With an eighth of the points on the mesh for the Fermi surface, λ comes out 1% higher. The full mesh's density of states is within 3% of the converged one. The phonons' own mesh wasn't refined. At q = (0, 0, 0.5), q = (0.5, 0, 0.5) and q = (0.5, 0.5, 0.5) in the reciprocal axes of the cell that is given, where a distortion would double the primitive cell, the phonons are merely interpolated, so an instability there could be missed.", "The remaining notes are on the crystal's structure and ground state.", "Only some starts reach its moments, and DFT often gives such a metal moments that the real one lacks, so this one's may not be real.", "In its magnetic order, a distortion strains the crystal by up to 0.7%, which is averaged out in the structure that is given."]}, "run_times": {"this_property": ["r²SCAN single point, 2 runs (10 atoms): 10 s (50 k-points) and 32 s (576 k-points) on 4 vCPUs (Intel Xeon).", "r²SCAN relaxation (10 atoms, 256 k-points, 5 steps): 32 s on 4 vCPUs (Intel Xeon).", "r²SCAN DFPT electron–phonon coupling with its ground state, Boltzmann resistivity and Eliashberg equations (10 atoms, 432 k-points, 16-point q-mesh, 8,192-point fine k- and q-mesh): 25 min on 60 vCPUs (Intel Xeon).", "Together these used 25 vCPU-hours."]}}